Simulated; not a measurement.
{"formula": "Rb2TlCeCl6", "space_group": "P2_1/c", "property": "effective masses", "method": {"name": "r²SCAN+U without spin–orbit coupling or phonons, as the bare bands' conductivity masses, averaged over each edge's carriers at 300 K", "program": "The DFT code and BoltzTraP2 26.3.1", "known_error": "Our tests don't cover masses that fail their checks, or that are from a gap under 0.1 eV."}, "notes": ["Carrier masses, by BoltzTraP2 on the DFT code's bands in r²SCAN+U without spin–orbit coupling, whose gap is 2.14 eV. They are averaged over the carriers in all of a band edge's valleys at 300 K, with one relaxation time. Below, k is in the reciprocal axes of the conventional cell. The figures in these notes are only a guide, and aren't given as values.", "Values are capped at 50 mₑ. A heavier mass is only rough, and the interpolation's noise can make it far too light.", "These masses can depend strongly on the U, and with the same U two codes differed by a quarter in one of our tests. Real carriers in such a crystal may hop as small polarons, which are left out.", "The remaining notes are on the crystal's structure and ground state.", "In our tests on UO₂, CeO₂ and CeF₃, the gap in r²SCAN+U was about 1 to 3 eV too narrow (against the measured gaps in Chen and Kaltsoyannis, J. Phys. Chem. C 126, 11426, 2022; Lukens et al., Chemical Science, 2023; and Itoh et al., Journal of Luminescence, 2009).", "r²SCAN+U can choose the wrong magnetic order, or give one to a crystal that really has none."], "caution": "Some of these results are doubtful; see the notes after them.", "structure": {"cell": {"a": 7.696, "b": 8.279, "c": 13.132, "beta": 123.17}, "sites": [["Rb", "4e", 0.2121, 0.077, 0.7435], ["Tl", "2a", 0, 0, 0], ["Ce", "2d", 0.5, 0, 0.5], ["Cl", "4e", 0.1557, 0.1775, 0.4474], ["Cl", "4e", 0.2578, 0.7222, 0.4276], ["Cl", "4e", 0.3941, 0.0548, 0.2652]], "relaxed_in": "r²SCAN+U (U = 1 eV on Ce)", "starting_structure": "a calculated one from the Alexandria database"}, "values": {"electron_mass_mₑ": null, "hole_mass_mₑ": null}, "ground_state": {"method": "r²SCAN+U", "program": "dft", "energy_above_hull_meV_per_atom": 27, "magnetic_order": "ferromagnetic", "kind_of_order_is_decided_in_this_method": false}, "notes_on_the_results": {"notes": ["Electrons, whose edge lies at the zone-boundary point k = (0.5, 0.5, −0.5): 38.7 mₑ along b, 49.9 along a and 100 normal to the ab plane, with a harmonic mean of 54. Their density-of-states mass, that of one band with both spins which would hold as many carriers as all their valleys do, is 18.4 mₑ. Two bands of one spin meet at the edge, to within 5 meV. The other spin's edge lies about 0.84 eV higher.", "Holes, whose edge lies at Γ: over 32000 mₑ in all directions. Their band comes within 0.02 eV of that edge at the zone-boundary point k = (0.5, 0.5, −0.5), where the gap counts as direct. Their density-of-states mass, that of one band with both spins which would hold as many carriers as all their valleys do, is 23.0 mₑ. Two bands of one spin meet at the edge, to within 5 meV. The other spin's edge lies about 1.49 eV lower.", "The interpolation failed our checks on a uniform k-mesh of 90 points, so these masses are from one of 1,650, with any finer points near the band edges.", "These masses aren't settled, since they fail our usual checks: the holes' interpolated slopes are too far from the calculated ones.", "The remaining notes are on the crystal's structure and ground state.", "The magnetic order is undecided, since the lowest states are too close to rank with confidence. The spins lie 7.7 Å or more apart and hardly couple, so they would be paramagnetic at all but the lowest temperatures."]}, "run_times": {"this_property": ["r²SCAN+U single point with band energies, 49 runs (20 atoms, 60 k-points, spin-polarised): from 93 s (bands at 2 k-points) to 10 min (bands at 456 k-points) on 16 vCPUs, summing to 4.9 h.", "BoltzTraP2, band interpolation and Boltzmann transport, 3 runs (20 atoms, 8 bands): from 2 s (188 irreducible k-points) to 8 s (1,052 irreducible k-points) on 4 vCPUs (AMD EPYC), summing to 13 s.", "BoltzTraP2, band interpolation and Boltzmann transport (20 atoms, 8 bands, 4,385 irreducible k-points): 95 s on 32 vCPUs (AMD EPYC).", "Together these used 79 vCPU-hours."]}}